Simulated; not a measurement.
{"formula": "Ge2TeSe", "space_group": "R-3m", "property": "Seebeck coefficient against doping and temperature", "of": {"carriers": "holes"}, "method": {"name": "Boltzmann equation at a constant relaxation time, on r²SCAN's bands with spin–orbit coupling", "program": "The DFT code and BoltzTraP2 26.3.1", "known_error": "In our tests on 18 doped crystals with gaps under 1 eV in r²SCAN, it missed 76 measured coefficients by 24 μV/K in the median, and nine in ten by under 100."}, "notes": ["BoltzTraP2 interpolated the bands from 691 k-points that symmetry leaves distinct, and misses further points near the edges by about 6 meV.", "The undoped values hang on the gap, and the coefficient above all on the assumption that electrons and holes have the same relaxation time. At 300 K they hold only for a perfect crystal, since a real one's defects can outnumber so few carriers.", "Each mass is that of one parabolic band with as many holes and the same conductivity or Seebeck coefficient. Those are of the holes alone, and count the undoped crystal's own among them.", "The values without an axis are for grains of all orientations side by side.", "While one sign of carrier conducts, the coefficient depends on how the relaxation time changes with energy, and not on its length. The second set of values has scattering in proportion to the density of states, which in doped crystals missed measurements by more, nearly always falling short, and sometimes had the wrong sign.", "Doping only moves the Fermi level in the static crystal's bands, which is crude at 10²¹ per cm³. Phonon drag and polarons are left out, and whether the crystal can be so doped or so heated isn't calculated.", "The remaining notes are on the crystal's structure and ground state.", "The ground state's two gaps alone don't show whether spin–orbit coupling has inverted the bands.", "With spin–orbit coupling a gap in r²SCAN is usually too narrow, unless the bands are inverted, so it needn't be nearer the real one than the gap without."], "caution": "Some of these results are doubtful; see the notes after them.", "structure": {"cell": {"a": 4.108, "c": 20.02}, "sites": [["Ge", "6c", 0, 0, 0.2447], ["Te", "3a", 0, 0, 0], ["Se", "3b", 0, 0, 0.5]], "relaxed_in": "r²SCAN", "starting_structure": "a calculated one from the Materials Project"}, "values": {"net_doping_per_cm3": [1e+18, 1e+19, 1e+20, 1e+21], "seebeck_coefficient_microvolt_per_K": {"300 K": [205, 82, 66, null], "600 K": [142, 173, 141, null], "900 K": [58, 141, 198, null]}, "seebeck_coefficient_with_scattering_by_density_of_states_microvolt_per_K": {"300 K": [133, 16, -25, null], "600 K": [150, 64, -20, null], "900 K": [110, 91, 7, null]}, "seebeck_coefficient_by_axis_microvolt_per_K": {"a": {"300 K": [208, 83, 67, null], "600 K": [130, 174, 142, null], "900 K": [45, 133, 199, null]}, "c": {"300 K": [199, 79, 66, null], "600 K": [164, 170, 140, null], "900 K": [84, 156, 197, null]}}, "conductivity_over_relaxation_time_1e18_per_ohm_m_s": {"300 K": [0.85, 5.9, 29, null], "600 K": [1.6, 4.9, 28, null], "900 K": [5.6, 6.7, 26, null]}, "conductivity_over_relaxation_time_by_axis_1e18_per_ohm_m_s": {"a": {"300 K": [0.8, 5.7, 29, null], "600 K": [1.5, 4.8, 28, null], "900 K": [5.6, 6.6, 25, null]}, "c": {"300 K": [0.95, 6.2, 30, null], "600 K": [1.6, 5.2, 29, null], "900 K": [5.5, 6.7, 26, null]}}, "undoped_seebeck_coefficient_microvolt_per_K": {"300 K": 188, "600 K": 92, "900 K": 45}, "undoped_seebeck_coefficient_with_scattering_by_density_of_states_microvolt_per_K": {"300 K": 272, "600 K": 162, "900 K": 112}, "undoped_seebeck_coefficient_by_axis_microvolt_per_K": {"a": {"300 K": 144, "600 K": 74, "900 K": 32}, "c": {"300 K": 274, "600 K": 126, "900 K": 73}}, "undoped_conductivity_over_relaxation_time_1e18_per_ohm_m_s": {"300 K": 0.068, "600 K": 1.3, "900 K": 5.5}, "undoped_conductivity_over_relaxation_time_by_axis_1e18_per_ohm_m_s": {"a": {"300 K": 0.067, "600 K": 1.3, "900 K": 5.5}, "c": {"300 K": 0.07, "600 K": 1.4, "900 K": 5.4}}, "undoped_carriers_of_each_sign_per_cm3": {"300 K": 5.8e+16, "600 K": 1.8e+18, "900 K": 1.1e+19}, "fermi_level_below_the_valence_band_top_eV": {"300 K": [0.02, 0.13, 0.33, null], "600 K": [-0.01, 0.09, 0.28, null], "900 K": [0.02, 0.05, 0.22, null]}, "conductivity_mass_in_electron_masses": {"300 K": [0.033, 0.048, 0.097, null], "600 K": [0.05, 0.059, 0.1, null], "900 K": [0.08, 0.084, 0.11, null]}, "seebeck_mass_in_electron_masses": {"300 K": [0.1, 0.13, 0.49, null], "600 K": [0.15, 0.19, 0.6, null], "900 K": [0.35, 0.38, 0.71, null]}, "highest_power_factor_over_relaxation_time_1e10_W_per_m_K2_s": {"300 K": 56, "600 K": 130, "900 K": 200}, "doping_at_that_power_factor_per_cm3": {"300 K": 4e+20, "600 K": 5e+20, "900 K": 6e+20}, "seebeck_coefficient_at_that_power_factor_microvolt_per_K": {"300 K": 78, "600 K": 112, "900 K": 131}, "with_a_coefficient_of_at_least_100_microvolt_per_K": {"highest_power_factor_over_relaxation_time_1e10_W_per_m_K2_s": {"300 K": 4.2}, "doping_at_that_power_factor_per_cm3": {"300 K": 4e+18}, "seebeck_coefficient_at_that_power_factor_microvolt_per_K": {"300 K": 116}}, "gap_of_these_bands_eV": 0.16}, "ground_state": {"method": "r²SCAN", "program": "dft", "energy_above_hull_meV_per_atom": 97, "magnetic_order": "none"}, "notes_on_the_results": {"notes": ["The undoped crystal's own electrons and holes change the coefficient by 10 μV/K or more up to 10¹⁸ per cm³ at 600 K and up to 10¹⁹ at 900 K, and the second set's often at heavier doping and lower temperature too. Those values hang on the gap, and on giving electrons and holes the same relaxation time. r²SCAN usually makes a gap too narrow. HSE06 gives these bands a gap of 0.44 eV.", "The bands have a gap of 0.16 eV, against a gap of 0.28 eV without spin–orbit coupling.", "Within 0.3 eV of their top, the valence bands have maxima at the zone-boundary point k = (0, 0.5, 1) (3 valleys) and at Γ (one valley, 0.02 eV lower). Here k is in the reciprocal axes of the conventional cell. Valleys with a barrier of under 15 meV between them count as one.", "A null Seebeck coefficient at one doping is where the Fermi level would lie over 0.5 eV beyond the gap, which wasn't calculated.", "The highest power factor is sought among the dopings of 10¹⁷ to 10²¹ per cm³ that give the coefficient the carriers' own sign, and leave the Fermi level within 0.5 eV of the gap. At 300 K its coefficient is under 100 μV/K in size, so the carriers' own conduction of heat would leave a poor thermoelectric.", "The remaining notes are on the crystal's structure and ground state.", "In r²SCAN, a gap as narrow as this crystal's is often half the real one, or less."]}, "run_times": {"this_property": ["r²SCAN+SOC single point with band energies (4 atoms, 196 k-points, bands at 58 k-points): 14 s on 4 vCPUs (AMD EPYC).", "r²SCAN+SOC single point with band energies, 3 runs (4 atoms, 196 k-points): from 12 s (bands at 269 k-points) to 12 s (bands at 126 k-points) on 16 vCPUs, summing to 36 s.", "BoltzTraP2, band interpolation and Boltzmann transport (4 atoms, 5 bands, 691 irreducible k-points): 33 s on 4 vCPUs (Intel Xeon).", "BoltzTraP2, band interpolation and search for valleys (4 atoms, 5 bands, 691 irreducible k-points): 32 s on 4 vCPUs (Intel Xeon).", "Together these used 15 vCPU-minutes."]}}